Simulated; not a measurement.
{"formula": "MnFeF5·2H2O", "space_group": "Imma", "property": "phonon spectrum", "method": {"name": "harmonic phonons by finite displacements in r²SCAN+U", "program": "The DFT code for the forces and phonopy 4.13 for the interpolation, with our own scripts for the force constants and sums", "known_error": "In our tests of r²SCAN on magnetic insulators, mostly with a U, the highest optical frequency at Γ, without any longitudinal shift, was typically 1% from the measured one and at worst 35% (17 crystals), and the entropy, which lacks the spins' part, up to 22% too low (4)."}, "notes": ["The force constants are from frozen waves at 5 distinct wavevectors, on a superlattice that is at least 13 Å across.", "The LO–TO splitting is from Born charges and ε∞ found by perturbation theory with PBEsol+U, on the crystal as relaxed in PBEsol+U, with a U of 3.5 eV on Fe and 3.9 eV on Mn, so the longitudinal modes and the highest frequency are less sure than the rest.", "The optical frequencies at Γ are without the shift of the longitudinal modes.", "The sums over the modes are given whether or not the crystal survives to each temperature, and leave out anharmonicity, thermal expansion and the spins' part.", "The forces are those of its calculated ferrimagnetic order at 0 K.", "An instability between the calculated wavevectors could be missed, as could a weak one to a uniform strain.", "The Debye temperature is that of a Debye spectrum with the same mean frequency, and can lie far from the usual one, which rests on the sound waves.", "The dispersion's lines are in the reciprocal axes of the conventional cell, and run from Γ up to the wave that doubles the primitive cell. A point with * is interpolated, which is least sure for the lowest branches, and can make a real mode imaginary. At ζ = 0 the longitudinal modes have their shift for that direction.", "Wavevectors q are in the reciprocal axes of the conventional cell. After ≡ comes the shortest equivalent one.", "The remaining notes are on the crystal's structure and ground state.", "In our tests on five chlorides and bromides, the gap in r²SCAN with a U was up to 1.5 eV too narrow. We have tested no fluoride, whose gap may be several eV too narrow.", "r²SCAN+U can choose the wrong magnetic order, or give one to a crystal that really has none."], "caution": "The crystal's structure or ground state is in some doubt; see the notes after the results.", "structure": {"cell": {"a": 7.58, "b": 10.953, "c": 6.614}, "sites": [["Mn", "4a", 0, 0, 0], ["Fe", "4c", 0.25, 0.25, 0.25], ["O", "8h", 0, 0.0678, 0.6948], ["H", "16j", 0.1024, 0.0897, 0.6142], ["F", "4e", 0, 0.25, 0.3269], ["F", "16j", 0.2085, 0.1243, 0.0504]], "relaxed_in": "r²SCAN+U (U = 1.7 eV on Mn and 2.5 eV on Fe)", "starting_structure": "a measured one from the Crystallography Open Database"}, "values": {"has_imaginary_modes": false, "highest_frequency_cm-1": 3684, "optical_frequencies_at_gamma_cm-1": [73, 84, 86, 99, 99, 102, 107, 114, 132, 134, 135, 138, 145, 150, 151, 164, 164, 170, 172, 178, 178, 183, 206, 213, 220, 235, 240, 242, 249, 263, 277, 288, 304, 311, 317, 321, 327, 345, 352, 361, 375, 384, 391, 398, 413, 439, 460, 462, 467, 467, 473, 474, 482, 506, 563, 578, 585, 592, 601, 614, 672, 676, 677, 1653, 1659, 1687, 1690, 3586, 3590, 3592, 3602, 3634, 3641, 3642, 3642], "highest_longitudinal_frequency_at_gamma_cm-1": 3684, "frequencies_at_zone_boundary_cm-1": {"q = (0, 0, 1) ≡ (0, 1, 0)": [41, 62, 79, 84, 93, 95, 101, 107, 109, 111, 116, 123, 128, 130, 130, 136, 144, 153, 164, 171, 175, 184, 200, 204, 213, 217, 222, 228, 229, 242, 250, 256, 272, 273, 276, 279, 286, 289, 290, 337, 339, 360, 374, 381, 389, 395, 395, 409, 412, 413, 451, 464, 478, 495, 511, 529, 558, 572, 574, 588, 606, 610, 652, 660, 672, 675, 1651, 1661, 1684, 1695, 3587, 3587, 3594, 3610, 3635, 3636, 3638, 3651], "q = (0, 1/2, 1/2)": [46, 67, 69, 82, 83, 85, 86, 87, 107, 107, 114, 115, 124, 131, 134, 147, 150, 168, 169, 170, 170, 177, 195, 198, 205, 214, 220, 223, 243, 243, 246, 246, 257, 276, 277, 280, 295, 302, 316, 323, 334, 370, 382, 388, 399, 399, 408, 418, 418, 430, 449, 456, 467, 475, 484, 513, 560, 565, 580, 590, 603, 604, 647, 658, 673, 676, 1652, 1663, 1687, 1693, 3587, 3588, 3596, 3616, 3636, 3636, 3641, 3645], "q = (1/2, 0, 1/2)": [57, 64, 64, 68, 83, 88, 90, 97, 105, 107, 117, 122, 136, 137, 143, 148, 150, 152, 164, 180, 181, 186, 188, 194, 197, 216, 226, 234, 238, 249, 252, 259, 269, 273, 281, 282, 286, 306, 319, 324, 325, 339, 372, 384, 399, 400, 400, 403, 426, 428, 438, 470, 474, 484, 490, 519, 557, 561, 581, 601, 620, 628, 639, 656, 659, 666, 1667, 1670, 1674, 1679, 3588, 3591, 3595, 3596, 3635, 3642, 3643, 3659], "q = (1/2, 1/2, 0)": [65, 65, 71, 71, 78, 78, 100, 100, 112, 112, 119, 119, 131, 131, 142, 142, 152, 152, 166, 166, 175, 175, 192, 192, 210, 210, 232, 232, 246, 246, 248, 248, 277, 277, 283, 283, 291, 291, 326, 326, 348, 348, 371, 371, 388, 388, 412, 412, 428, 428, 460, 460, 473, 473, 499, 499, 567, 567, 584, 584, 639, 639, 647, 647, 656, 656, 1668, 1668, 1676, 1676, 3588, 3588, 3596, 3596, 3637, 3637, 3655, 3655]}, "dispersion_cm-1": {"(ζ, 0, 0)": {"ζ = 0": [0, 0, 0, 73, 84, 86, 99, 99, 102, 108, 114, 132, 134, 135, 138, 145, 150, 152, 164, 164, 170, 172, 178, 182, 183, 206, 213, 220, 240, 242, 249, 261, 263, 277, 288, 304, 311, 317, 327, 345, 352, 359, 361, 375, 384, 391, 398, 413, 439, 460, 467, 467, 473, 474, 479, 506, 527, 563, 578, 585, 601, 614, 634, 672, 676, 677, 1653, 1659, 1687, 1690, 3586, 3590, 3592, 3602, 3634, 3641, 3642, 3684], "ζ = 1/2*": [57, 61, 65, 68, 78, 89, 100, 102, 110, 112, 121, 124, 130, 131, 132, 149, 152, 160, 163, 169, 178, 180, 185, 187, 201, 220, 222, 225, 237, 243, 263, 266, 270, 273, 283, 283, 289, 304, 310, 340, 346, 350, 364, 374, 376, 386, 413, 420, 424, 426, 448, 459, 464, 498, 498, 503, 568, 572, 574, 594, 618, 639, 645, 651, 653, 668, 1667, 1669, 1675, 1676, 3586, 3590, 3594, 3597, 3636, 3642, 3642, 3669], "ζ = 1": [41, 62, 79, 84, 93, 95, 101, 107, 109, 111, 116, 123, 128, 130, 130, 136, 144, 153, 164, 171, 175, 184, 200, 204, 213, 217, 222, 228, 229, 242, 250, 256, 272, 273, 276, 279, 286, 289, 290, 337, 339, 360, 374, 381, 389, 395, 395, 409, 412, 413, 451, 464, 478, 495, 511, 529, 558, 572, 574, 588, 606, 610, 652, 660, 672, 675, 1651, 1661, 1684, 1695, 3587, 3587, 3594, 3610, 3635, 3636, 3638, 3651]}, "(0, ζ, 0)": {"ζ = 0": [0, 0, 0, 73, 86, 90, 99, 99, 102, 107, 114, 132, 134, 135, 138, 145, 151, 163, 164, 164, 170, 178, 178, 183, 188, 206, 213, 220, 235, 242, 243, 249, 263, 277, 288, 307, 311, 317, 321, 327, 345, 352, 375, 375, 384, 391, 398, 434, 439, 460, 462, 467, 473, 474, 482, 506, 563, 578, 585, 592, 595, 601, 614, 672, 676, 677, 1653, 1659, 1689, 1690, 3590, 3592, 3592, 3602, 3634, 3641, 3641, 3642], "ζ = 1/2*": [46, 50, 66, 69, 76, 94, 99, 106, 111, 113, 116, 123, 129, 129, 136, 140, 153, 157, 167, 167, 170, 177, 181, 195, 200, 208, 225, 227, 236, 237, 241, 246, 267, 279, 285, 298, 298, 299, 304, 334, 347, 366, 367, 375, 383, 400, 407, 408, 428, 443, 457, 467, 469, 479, 494, 511, 567, 568, 590, 590, 600, 604, 635, 668, 673, 675, 1651, 1660, 1685, 1693, 3588, 3589, 3593, 3607, 3635, 3638, 3639, 3647], "ζ = 1": [41, 62, 79, 84, 93, 95, 101, 107, 109, 111, 116, 123, 128, 130, 130, 136, 144, 153, 164, 171, 175, 184, 200, 204, 213, 217, 222, 228, 229, 242, 250, 256, 272, 273, 276, 279, 286, 289, 290, 337, 339, 360, 374, 381, 389, 395, 395, 409, 412, 413, 451, 464, 478, 495, 511, 529, 558, 572, 574, 588, 606, 610, 652, 660, 672, 675, 1651, 1661, 1684, 1695, 3587, 3587, 3594, 3610, 3635, 3636, 3638, 3651]}, "(0, 0, ζ)": {"ζ = 0": [0, 0, 0, 74, 84, 86, 99, 99, 102, 107, 116, 132, 134, 138, 145, 150, 151, 160, 164, 164, 172, 178, 178, 182, 183, 206, 213, 220, 235, 240, 242, 249, 264, 277, 288, 304, 311, 317, 321, 327, 345, 353, 361, 375, 391, 392, 398, 413, 439, 462, 466, 467, 473, 474, 482, 506, 551, 563, 578, 585, 592, 601, 614, 672, 676, 677, 1653, 1667, 1687, 1690, 3586, 3590, 3602, 3623, 3634, 3641, 3641, 3642], "ζ = 1/2*": [59, 64, 71, 73, 78, 86, 87, 90, 104, 105, 108, 122, 128, 128, 137, 152, 159, 164, 165, 168, 173, 182, 189, 197, 206, 206, 217, 228, 231, 244, 245, 248, 257, 270, 290, 294, 294, 301, 304, 324, 332, 372, 376, 389, 392, 398, 399, 406, 411, 423, 465, 469, 476, 478, 495, 506, 561, 561, 578, 595, 599, 606, 632, 668, 672, 677, 1652, 1664, 1686, 1694, 3585, 3590, 3597, 3618, 3634, 3639, 3640, 3645], "ζ = 1": [41, 62, 79, 84, 93, 95, 101, 107, 109, 111, 116, 123, 128, 130, 130, 136, 144, 153, 164, 171, 175, 184, 200, 204, 213, 217, 222, 228, 229, 242, 250, 256, 272, 273, 276, 279, 286, 289, 290, 337, 339, 360, 374, 381, 389, 395, 395, 409, 412, 413, 451, 464, 478, 495, 511, 529, 558, 572, 574, 588, 606, 610, 652, 660, 672, 675, 1651, 1661, 1684, 1695, 3587, 3587, 3594, 3610, 3635, 3636, 3638, 3651]}}, "density_of_states": {"bin_width_cm-1": 200, "percent_of_modes": [31, 28, 18, 8, 0, 0, 0, 0, 5, 0, 0, 0, 0, 0, 0, 0, 0, 4, 6]}, "mean_frequency_cm-1": 715, "mean_frequency_by_element_cm-1": {"Mn": 195, "Fe": 279, "O": 378, "H": 1672, "F": 275}, "debye_temperature_of_the_mean_frequency_K": 1372, "widest_gap_cm-1": 1890, "branch_groups": [{"branches": 66, "range_cm-1": [0, 677], "kinetic_energy_percent": {"F": 45, "H": 19, "O": 17}}, {"branches": 4, "range_cm-1": [1651, 1695], "kinetic_energy_percent": {"H": 93}}, {"branches": 4, "range_cm-1": [3585, 3623], "kinetic_energy_percent": {"H": 96}}, {"branches": 4, "range_cm-1": [3634, 3684], "kinetic_energy_percent": {"H": 92}}], "zero_point_energy_meV_per_atom": 133.0, "vibrational_free_energy_meV_per_atom": {"50 K": 133, "100 K": 131, "200 K": 121, "298 K": 104, "600 K": 21, "1000 K": -139}, "vibrational_entropy_J_per_K_mol_atoms": {"50 K": 1.6, "100 K": 5.4, "200 K": 13.2, "298 K": 19.5, "600 K": 32.7, "1000 K": 43.5}, "isochoric_heat_capacity_J_per_K_mol_atoms": {"50 K": 3.4, "100 K": 8.1, "200 K": 14.2, "298 K": 17.2, "600 K": 20.3, "1000 K": 21.9}, "isochoric_specific_heat_at_298_K_J_per_g_K": 0.924, "mean_on_site_force_constant_N_per_m": {"Mn": 166, "Fe": 331, "O": 592, "H": 279, "F": 110}, "rms_displacement_along_one_axis_at_298_K_Å": {"Mn": 0.1, "Fe": 0.085, "O": 0.166, "H": 0.198, "F": 0.128}, "rms_displacement_along_one_axis_at_0_K_Å": {"Mn": 0.047, "Fe": 0.041, "O": 0.082, "H": 0.152, "F": 0.068}, "rms_displacement_by_axis_at_298_K_Å": {"Mn": {"a": 0.09, "b": 0.1, "c": 0.11}, "Fe": {"a": 0.076, "b": 0.081, "c": 0.097}, "O": {"a": 0.134, "b": 0.224, "c": 0.122}, "H": {"a": 0.17, "b": 0.237, "c": 0.179}, "F": {"a": 0.112, "b": 0.131, "c": 0.139}}}, "ground_state": {"method": "r²SCAN+U", "program": "dft", "energy_above_hull_meV_per_atom": 0, "magnetic_order": "ferrimagnetic"}, "notes_on_the_results": {"notes": ["The zone's boundary is listed only where a wave doubles the cell. The softest mode there has 55% of its kinetic energy on F, 24% on Mn and 19% on O.", "The remaining notes are on the crystal's structure and ground state.", "A non-collinear magnetic order, of which none was calculated, is likely to be lower."]}, "run_times": {"this_property": ["r²SCAN+U single point, 103 runs (spin-polarised): from 20 s (26 atoms, 128 k-points) to 94 s (52 atoms, 64 k-points) on 16 vCPUs (AMD EPYC), summing to 1.8 h.", "PBEsol+U single point (26 atoms, 45 k-points, spin-polarised): 14 s on 4 vCPUs (AMD EPYC).", "PBEsol+U single point (26 atoms, 144 k-points, spin-polarised): 9 s on 16 vCPUs (AMD EPYC).", "PBEsol+U relaxation (26 atoms, 45 k-points, spin-polarised, 7 steps): 14 s on 16 vCPUs (AMD EPYC).", "PBEsol+U single point with band energies, 2 runs (26 atoms, 144 k-points, spin-polarised): 9 s (bands at 20 k-points) and 16 s (bands at 54 k-points) on 16 vCPUs (AMD EPYC).", "PBEsol+U DFPT permittivity and Born charges with their ground state (26 atoms, 96 k-points, further k-points of its own for the field's response, spin-polarised): 39 s on 16 vCPUs (AMD EPYC).", "phonopy, phonon spectrum and thermal properties from given force constants (26 atoms): 9 s on 4 vCPUs (AMD EPYC).", "phonopy, phonon density of states from given force constants (26 atoms): 6 s on 4 vCPUs (AMD EPYC).", "phonopy, phonon dispersion from given force constants (26 atoms): 2 s on 4 vCPUs (AMD EPYC).", "Together these used 28 vCPU-hours."]}}